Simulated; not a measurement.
{"formula": "Ba3MgTaNbO9", "space_group": "P3m1", "property": "electric field gradients and quadrupole couplings", "method": {"name": "r²SCAN", "program": "dft", "known_error": "In our tests on 74 crystals, 83 quadrupole couplings of various elements lay typically 10% from the measured ones, and within 25% four times in five, though small ones can be far off."}, "notes": ["The gradients are for atoms at rest. Vzz is the tensor's principal value of largest size. A coupling is the size of eQVzz/h, for the isotope's tabulated quadrupole moment Q (Stone, IAEA, INDC(NDS)-0833, 2021). A site's number counts its element's sites in the structure's order.", "Spin–orbit coupling is left out, which can move the gradients at and beside Ta. In our tests it moved some heavy elements' by next to nothing, and Bi's in Bi₂Se₃ by over half.", "The remaining notes are on the crystal's structure and ground state.", "In a wide-gap oxide of Ti, V, Nb, Ta, Mo or W, the gap in r²SCAN is typically 0 to 15% below the measured edge of absorption, by our tests."], "caution": "Some of these results are doubtful; see the notes after them.", "structure": {"cell": {"a": 5.783, "c": 7.101}, "sites": [["Ba", "1a", 0, 0, 0], ["Ba", "1b", "1/3", "2/3", 0.3362], ["Ba", "1c", "2/3", "1/3", 0.667], ["Mg", "1a", 0, 0, 0.5028], ["Ta", "1b", "1/3", "2/3", 0.8237], ["Nb", "1c", "2/3", "1/3", 0.1797], ["O", "3d", 0.1718, 0.8282, 0.6748], ["O", "3d", 0.4993, 0.5007, 0.9996], ["O", "3d", 0.8282, 0.1718, 0.3249]], "relaxed_in": "r²SCAN", "starting_structure": "a calculated one from the Materials Project"}, "values": {"sites": {"Ba1": {"Vzz_1e21_V_per_m2": -0.41, "asymmetry": 0.0, "isotope": "137Ba", "quadrupole_coupling_size_MHz": 2.33, "highest_NQR_line_MHz": 1.16}, "Ba2": {"Vzz_1e21_V_per_m2": -0.27, "asymmetry": 0.0, "isotope": "137Ba", "quadrupole_coupling_size_MHz": 1.53, "highest_NQR_line_MHz": 0.766}, "Ba3": {"Vzz_1e21_V_per_m2": 1.15, "asymmetry": 0.0, "isotope": "137Ba", "quadrupole_coupling_size_MHz": 6.58, "highest_NQR_line_MHz": 3.29}, "Mg": {"Vzz_1e21_V_per_m2": -0.119, "asymmetry": 0.0, "isotope": "25Mg", "quadrupole_coupling_size_MHz": 0.571, "highest_NQR_line_MHz": 0.171}, "Ta": {"Vzz_1e21_V_per_m2": 2.62, "asymmetry": 0.0, "isotope": "181Ta", "quadrupole_coupling_size_MHz": 201, "highest_NQR_line_MHz": 43.0}, "Nb": {"Vzz_1e21_V_per_m2": 1.11, "asymmetry": 0.0, "Vzz_axis": "along c", "isotope": "93Nb", "quadrupole_coupling_size_MHz": 8.58, "highest_NQR_line_MHz": 1.43}, "O1": {"Vzz_1e21_V_per_m2": 0.56, "asymmetry": 0.31, "isotope": "17O", "quadrupole_coupling_size_MHz": 0.348, "highest_NQR_line_MHz": 0.102}, "O2": {"Vzz_1e21_V_per_m2": 2.09, "asymmetry": 0.05, "isotope": "17O", "quadrupole_coupling_size_MHz": 1.29, "highest_NQR_line_MHz": 0.388}, "O3": {"Vzz_1e21_V_per_m2": 0.49, "asymmetry": 0.86, "isotope": "17O", "quadrupole_coupling_size_MHz": 0.301, "highest_NQR_line_MHz": 0.081}}}, "ground_state": {"method": "r²SCAN", "program": "dft", "energy_above_hull_meV_per_atom": 0, "magnetic_order": "none"}, "notes_on_the_results": {"notes": ["By Löwdin's projections, Nb's d orbitals hold 3.09 electrons, and dxy + dx²−y² − (dxz + dyz)/2 − dz² is +0.01, with z along the axis of Vzz. These counts move charge from anions to cations, so they compare only between sites with like neighbours, and to about 0.03 electron. A positive imbalance makes Vzz more positive, but uneven p orbitals, which aren't counted, often outweigh it.", "Where the asymmetry is near 1, Vzz's sign and axis say little."]}, "run_times": {"this_property": ["r²SCAN single point with electric field gradients (15 atoms, 243 k-points): 19 s on 4 vCPUs (AMD EPYC).", "r²SCAN single point (15 atoms, 243 k-points): 23 s on 4 vCPUs (AMD EPYC).", "Together these used 2.8 vCPU-minutes."]}}